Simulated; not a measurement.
{"formula": "Au2Zn4Ga", "space_group": "C2/m", "property": "orbital make-up of the electronic states", "method": {"name": "r²SCAN, with Löwdin's projections of the states", "program": "our DFT code", "known_error": "In our tests on 61 crystals, our DFT code and VASP agreed within 0.05 eV on a centre and 1 point on a share nine times in ten, but another choice of orbitals often changes a share by 10 to 60% of itself, and typically moves a centre by 0.1 eV, or by 0.3 for an early metal's d and 0.7 for a metal's p."}, "notes": ["Our DFT code projects the states on free atoms' orbitals, made orthogonal by Löwdin's method, and our own script averages over energy, so counts and shares are approximate.", "A shell's centre is the mean energy of the middle 80% of its filled states, over all its element's atoms, and its marks are the means around their 10% and 90% points. Its count includes its share of the bonds, so a formally empty shell has one too.", "In our tests against measurement (in arXiv:1505.05245 and arXiv:2007.11150), r²SCAN put the d states of Zn and Cd 1.6 to 3.2 eV too high.", "Energies are from the Fermi level, and states are counted down to −12 eV, or −17 for Zn 3d, Ga 4s and Ga 4p. A shell may have gaps between its marks, so its centre is a mean and needn't be a level. Weight in a distant band can pull a mark far out, and the centre too.", "Densities of states are of both spins, and are converged to about 5%, except beside narrow peaks and in dips. Those at the Fermi level are averaged over about 0.1 eV, so beside a steep edge they take in its tail.", "These states are calculated without spin–orbit coupling, which would split Au 5d."], "caution": "Some of these results are doubtful; see the notes after them.", "structure": {"cell": {"a": 8.464, "b": 3.812, "c": 8.325, "beta": 120.74}, "sites": [["Au", "4i", 0.2871, 0, 0.7473], ["Zn", "4i", 0.0815, 0, 0.3909], ["Zn", "4i", 0.3593, 0, 0.1414], ["Ga", "2a", 0, 0, 0]], "relaxed_in": "r²SCAN", "starting_structure": "a calculated one from the Alexandria database"}, "values": {"filled_shells": {"Au 5d": {"electrons_per_atom": 9.7, "centre_eV": -5.32, "lower_mark_eV": -7.2, "upper_mark_eV": -4.0}, "Zn 3d": {"electrons_per_atom": 10.0, "centre_eV": -7.68, "lower_mark_eV": -8.2, "upper_mark_eV": -6.8}, "Ga 4s": {"electrons_per_atom": 1.6, "centre_eV": -6.68, "lower_mark_eV": -10.3, "upper_mark_eV": -1.4}, "Ga 4p": {"electrons_per_atom": 3.1, "centre_eV": -4.29, "lower_mark_eV": -8.5, "upper_mark_eV": -0.7}}, "states_at_the_fermi_level_per_eV_per_atom": 0.24, "mean_states_per_eV_per_atom_in_ranges_from_the_fermi_level": {"−1.5 to 0 eV": 0.29, "−0.3 to 0 eV": 0.25, "0 to 0.3 eV": 0.22, "0 to 1.5 eV": 0.23}, "shares_at_the_fermi_level_percent": {"Ga 4p": 24, "Au 5d": 7, "Ga 4s": 5, "Zn 3d": 1, "the rest": 63}, "states_at_the_fermi_level_per_eV_per_atom_of_its_element": {"Au 5d": 0.056, "Zn 3d": 0.006, "Ga 4s": 0.081, "Ga 4p": 0.42}}, "ground_state": {"method": "r²SCAN", "program": "our DFT code", "energy_above_hull_meV_per_atom": 55, "magnetic_order": "none"}, "notes_on_the_results": {"notes": ["Within 1.5 eV of the Fermi level the density of states, per eV and atom and averaged over about 0.1 eV, is highest (0.34) at −0.90 eV. Within 1.5 eV of the Fermi level it is lowest (0.18) at +0.65 eV.", "The rest of the states lies in shells that aren't named, such as most elements' outer s, or in no orbital, as between the atoms. At the Fermi level it is so large that the named shells are a poor description. Most metals' empty p shells aren't projected on, so their neighbours' counts and shares take in part of that weight."]}, "run_times": {"this_property": ["Our DFT code, r²SCAN single point with density of states (7 atoms, 11×11×11 k-mesh, 19×19×19 k-mesh for the density of states): 64 s on 16 vCPUs (AMD EPYC)."]}}